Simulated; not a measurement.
{"formula": "Au4AlGe", "space_group": "C2/c", "property": "orbital make-up of the electronic states", "method": {"name": "r²SCAN, with Löwdin's projections of the states", "program": "our DFT code", "known_error": "In our tests on 61 crystals, our DFT code and VASP agreed within 0.05 eV on a centre and 1 point on a share nine times in ten, but another choice of orbitals often changes a share by 10 to 60% of itself, and typically moves a centre by 0.1 eV, or by 0.3 for an early metal's d and 0.7 for a metal's p."}, "notes": ["Our DFT code projects the states on free atoms' orbitals, made orthogonal by Löwdin's method, and our own script averages over energy, so counts and shares are approximate.", "A shell's centre is the mean energy of the middle 80% of its filled states, over all its element's atoms, and its marks are the means around their 10% and 90% points. Its count includes its share of the bonds, so a formally empty shell has one too.", "Energies are from the Fermi level, and states are counted down to −12 eV, or −17 for Al 3p, Ge 4s and Ge 4p. A shell may have gaps between its marks, so its centre is a mean and needn't be a level. Weight in a distant band can pull a mark far out, and the centre too.", "Densities of states are of both spins, and are converged to about 5%, except beside narrow peaks and in dips. Those at the Fermi level are averaged over about 0.1 eV, so beside a steep edge they take in its tail.", "The rest of the states lies in shells that aren't named, such as most elements' outer s, or in no orbital, as between the atoms. Most metals' empty p shells aren't projected on, so their neighbours' counts and shares take in part of that weight.", "These states are calculated without spin–orbit coupling, which would split Au 5d."], "caution": "The crystal's structure or ground state is in some doubt; see the notes after the results.", "values": {"filled_shells": {"Au 5d": {"electrons_per_atom": 9.7, "centre_eV": -4.83, "lower_mark_eV": -6.5, "upper_mark_eV": -3.1}, "Al 3p": {"electrons_per_atom": 2.4, "centre_eV": -4.8, "lower_mark_eV": -8.3, "upper_mark_eV": -0.8}, "Ge 4s": {"electrons_per_atom": 1.7, "centre_eV": -8.14, "lower_mark_eV": -11.1, "upper_mark_eV": -1.6}, "Ge 4p": {"electrons_per_atom": 2.7, "centre_eV": -3.96, "lower_mark_eV": -7.6, "upper_mark_eV": -0.6}}, "states_at_the_fermi_level_per_eV_per_atom": 0.33, "mean_states_per_eV_per_atom_in_ranges_from_the_fermi_level": {"−1.5 to 0 eV": 0.33, "−0.3 to 0 eV": 0.34, "0 to 0.3 eV": 0.32, "0 to 1.5 eV": 0.31}, "shares_at_the_fermi_level_percent": {"Ge 4p": 24, "Au 5d": 18, "Al 3p": 16, "Ge 4s": 4, "the rest": 38}, "states_at_the_fermi_level_per_eV_per_atom_of_its_element": {"Au 5d": 0.091, "Al 3p": 0.31, "Ge 4s": 0.081, "Ge 4p": 0.48}}, "structure": {"cell": {"a": 7.612, "b": 10.379, "c": 5.56, "beta": 100.12}, "sites": [["Au", "8f", 0.0787, 0.2208, 0.0237], ["Au", "8f", 0.239, 0.3922, 0.4403], ["Al", "4e", 0, -0.0034, 0.25], ["Ge", "4e", 0, 0.5591, 0.25]], "relaxed_in": "r²SCAN", "starting_structure": "a calculated one from the Alexandria database"}, "ground_state": {"method": "r²SCAN", "program": "our DFT code", "energy_above_hull_meV_per_atom": 129, "magnetic_order": "none"}, "notes_on_the_results": {"notes": ["Within 1.5 eV of the Fermi level the density of states, per eV and atom and averaged over about 0.1 eV, is highest (0.38) at the lower end of that range. Within 1.5 eV of the Fermi level it is lowest (0.27) at +0.85 eV.", "The remaining notes are on the crystal's structure and ground state.", "Started from a learned potential's guess instead, DFT relaxes the crystal into another form, with space group C2/c and 18.36 Å³ per atom, which is 34 meV per atom lower, and which the energy above the hull doesn't count."]}, "run_times": {"this_property": ["Our DFT code, r²SCAN single point with density of states (12 atoms, 252 k-points, 1,452-point k-mesh for the density of states): 95 s on 16 vCPUs (Intel Xeon)."]}}